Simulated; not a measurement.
{"material": "amorphous SiO₂/largely crystalline HfO₂ with an oxide layer of 50% Ag and 50% Mg", "family": "dipole layers between amorphous silica and largely crystalline hafnia", "design": {"dopant": "Mg", "codopant": "Ag", "share": 50}, "added_cations_1e14_per_cm2": {"Ag": 3.63, "Mg": 3.63}, "method": "Learned potentials made this structure. NEP89 quenched the two films, and PET-MAD relaxed them, and then, with every mass set to 25 u, melted the middle of the stack at 5000 K, held it at 3200 K for 4.5 ps, cooled it to 1400 K in 9 ps and then to 100 K, and relaxed it. r²SCAN at 500 eV (PAW, Γ point, dipole correction) then relaxed it for up to 12 steps, towards 0.12 eV/Å. Atoms tagged 0 stayed where the potentials put them, and those tagged 2 moved as one body. The undoped stacks' and crystalline oxides' values were calculated beforehand in the DFT code, with the same PAW files. A threshold shift is the vacuum step of a blank, which is the same stack with a layer of HfO₂, less this stack's.", "check_against_measurements": "This method missed its check: for six elements, differences between mean shifts were 0.32 V off, where 0.25 was allowed and predicting no change gives 0.44. That supports a large change's direction, and not its size. The other quantities are unchecked. No measured shift was compared for Ag.", "limits": "There is no silicon channel, gate metal or fixed charge, and the layer was put at the interface by hand. The potentials have no explicit long-range electrostatics. PET-MAD's energies favour large dipoles more than r²SCAN's do, so it probably exaggerates differences between layers. The slab's free faces can set its gap. The melt's height is fixed by an assumed volume for each oxide, which the added thickness mostly repeats.", "note": "This is one small glass. Its step scatters from glass to glass by 0.6 to 1.2 V, depending on the layer, so only the mean of many is a prediction. A state's shares are as the DFT code divides it among the atoms, and another division would give other shares.", "zero_of_the_shifts": "The blank only adds HfO₂ to HfO₂, which should shift nothing, yet its vacuum step lies 0.26 ± 0.05 V from that of the stack with no layer, for an unknown cause. So the zero of these shifts is unsure by about that much, and those from the blank were mostly more negative than the measured ones.", "threshold_shift_of_all_cells_V": {"mean": -0.776, "standard_error": 0.081, "cells": 123, "mean_from_the_stack_with_no_layer": -0.506}, "r2SCAN": {"vacuum_step_hafnia_less_silica_eV": -0.008, "slab_gap_eV": 2.965, "highest_filled_state_shares": {"O": 0.51, "Si": 0.01, "Hf": 0.02, "Ag": 0.46, "Mg": 0.0}, "lowest_empty_state_shares": {"O": 0.46, "Si": 0.06, "Hf": 0.02, "Ag": 0.41, "Mg": 0.05}, "threshold_shift_V": -1.536, "largest_force_left_eV_per_angstrom": 0.066, "dopants": {"Ag": {"effective_coordination_number": 2.68, "oxygen_bond_angstrom": 2.254, "share_of_its_oxygens_on_Si": 0.58, "share_of_its_oxygens_on_Hf": 0.67}, "Mg": {"effective_coordination_number": 4.03, "oxygen_bond_angstrom": 2.015, "share_of_its_oxygens_on_Si": 0.5, "share_of_its_oxygens_on_Hf": 0.62}}, "Si_O_Si_bridges": 41, "oxygens_on_one_Si": 15, "O_O_bonds": 0}, "structure_from_the_learned_potentials": {"cell_angstrom": [10.5, 10.5, 28.0], "elements": "O Si Si Si O O O Si O O O O O O O Si O O Si Si O O Si O O Si O O Si O Si O Si O Si O O O Si O O O O O Si Si O O O Si O O O O Si O O Si O O O O O Si O Si O Si Si Si O O O O O Hf O Hf O O Hf Hf Hf Hf Hf O O O Hf O O O O Hf O Hf O O O O O O O O O O O O O Hf O Hf Hf O Hf Hf O O O O Hf Hf O O O Hf O O Hf O Hf Hf Hf O O O Hf O O O O Hf O O Ag O Mg O Mg O Ag O O Ag O Mg Mg Ag", "tags": "11101010011010101100010010001110100001111110111101101010100001010011101011112111111121212122222122121222122212212221111121112221112222112212212111111111111111", "positions_angstrom": [[9.898, 5.97, 14.418], [5.998, 9.252, 10.136], [10.242, 10.017, 14.72], [6.634, 8.382, 7.265], [6.483, 1.875, 12.8], [3.826, 2.789, 8.58], [0.299, 8.478, 14.488], [9.465, 2.589, 8.032], [0.504, 2.255, 7.568], [7.902, 6.615, 12.923], [1.811, 8.552, 8.963], [0.215, 10.23, 7.526], [4.375, 9.259, 9.814], [9.564, 5.928, 5.845], [6.316, 0.222, 10.73], [0.152, 10.073, 5.89], [0.124, 1.82, 11.911], [5.22, 6.433, 12.957], [8.408, 1.641, 5.596], [4.251, 2.934, 7.04], [5.741, 6.997, 7.266], [4.216, 1.869, 11.107], [5.97, 5.375, 7.187], [7.142, 5.053, 6.124], [6.775, 5.468, 11.028], [5.689, 0.572, 5.858], [8.088, 7.968, 6.721], [10.138, 7.206, 8.155], [0.618, 2.285, 10.473], [2.191, 6.05, 12.71], [6.036, 4.377, 10.131], [8.391, 1.663, 7.23], [3.56, 3.052, 10.153], [6.766, 9.087, 8.707], [2.854, 0.858, 5.903], [1.548, 0.157, 5.231], [4.211, 0.313, 5.188], [1.193, 0.903, 9.764], [0.303, 7.965, 9.424], [7.764, 1.694, 14.845], [4.435, 4.377, 10.474], [6.383, 8.086, 11.189], [1.946, 3.259, 10.448], [4.683, 4.481, 6.74], [6.524, 6.706, 12.062], [3.026, 8.448, 10.036], [7.477, 5.075, 15.025], [9.718, 2.659, 9.665], [3.076, 2.492, 5.978], [6.138, 1.391, 14.545], [0.64, 6.662, 10.502], [6.43, 4.784, 8.623], [9.963, 9.021, 10.233], [9.149, 4.119, 7.636], [8.5, 5.346, 13.839], [2.651, 0.53, 7.514], [2.166, 8.583, 11.506], [9.586, 7.378, 6.622], [9.504, 0.503, 5.197], [8.792, 3.213, 5.197], [6.974, 1.133, 5.007], [6.545, 2.85, 10.4], [6.045, 9.573, 6.352], [5.863, 1.664, 11.319], [5.433, 1.809, 6.894], [8.686, 4.574, 6.142], [9.243, 10.118, 15.971], [0.247, 7.054, 15.258], [2.018, 6.869, 11.384], [1.196, 0.878, 8.147], [5.234, 0.08, 14.074], [10.424, 8.464, 5.725], [8.43, 2.584, 19.368], [5.209, 2.573, 15.209], [1.727, 0.085, 18.228], [10.191, 3.462, 18.8], [10.176, 1.289, 21.178], [4.96, 1.675, 17.419], [7.747, 0.081, 18.39], [3.523, 0.544, 16.296], [4.717, 9.498, 15.851], [1.657, 1.456, 16.762], [10.07, 6.79, 18.638], [6.659, 9.083, 18.823], [6.676, 5.068, 22.566], [3.296, 5.363, 18.265], [4.928, 9.02, 22.931], [4.819, 10.326, 18.509], [4.928, 7.652, 21.46], [3.211, 2.844, 17.317], [3.172, 3.817, 20.981], [6.676, 6.536, 21.172], [10.18, 3.817, 20.984], [10.176, 5.066, 22.569], [3.174, 1.288, 21.175], [8.279, 1.145, 16.829], [4.923, 3.771, 22.931], [1.429, 9.016, 22.932], [4.928, 7.74, 19.356], [10.175, 6.536, 21.176], [6.22, 0.458, 16.237], [1.428, 3.77, 22.943], [1.425, 0.959, 22.993], [8.426, 0.963, 22.992], [3.424, 8.247, 17.13], [8.422, 6.214, 22.99], [6.683, 3.815, 20.983], [4.927, 0.961, 22.985], [5.086, 2.772, 19.253], [4.927, 2.402, 21.46], [6.684, 9.065, 20.977], [3.602, 6.567, 14.101], [1.426, 7.651, 21.458], [1.425, 6.213, 22.99], [8.427, 7.653, 21.458], [2.256, 4.757, 16.586], [6.057, 8.244, 16.967], [0.657, 5.042, 17.839], [10.104, 2.096, 17.241], [1.346, 7.731, 19.273], [10.176, 10.313, 22.564], [2.903, 9.199, 18.82], [1.435, 2.712, 19.349], [8.802, 5.094, 18.829], [3.178, 6.537, 21.176], [6.678, 10.317, 22.562], [10.178, 9.066, 20.976], [6.155, 5.324, 17.681], [6.975, 3.958, 18.914], [8.362, 7.802, 19.233], [1.425, 2.404, 21.467], [8.428, 2.406, 21.465], [3.175, 10.313, 22.562], [8.431, 3.771, 22.942], [10.068, 7.3, 16.723], [1.528, 3.259, 15.551], [3.175, 5.066, 22.567], [6.68, 1.288, 21.173], [6.817, 2.771, 17.277], [4.928, 6.213, 22.993], [8.43, 9.02, 22.934], [4.657, 6.651, 17.685], [3.175, 9.065, 20.976], [3.799, 8.404, 14.45], [7.762, 6.994, 16.286], [3.274, 6.844, 10.309], [0.015, 10.123, 11.666], [1.741, 6.387, 15.404], [6.0, 4.246, 15.869], [4.182, 5.502, 15.734], [0.892, 2.934, 13.615], [8.878, 4.017, 12.963], [1.059, 0.455, 15.06], [9.629, 5.081, 11.132], [9.578, 10.494, 13.318], [8.656, 1.99, 13.133], [3.225, 3.607, 19.12], [3.01, 0.644, 13.741]]}, "structure_after_r2SCAN": {"cell_angstrom": [10.5, 10.5, 28.0], "elements": "O Si Si Si O O O Si O O O O O O O Si O O Si Si O O Si O O Si O O Si O Si O Si O Si O O O Si O O O O O Si Si O O O Si O O O O Si O O Si O O O O O Si O Si O Si Si Si O O O O O Hf O Hf O O Hf Hf Hf Hf Hf O O O Hf O O O O Hf O Hf O O O O O O O O O O O O O Hf O Hf Hf O Hf Hf O O O O Hf Hf O O O Hf O O Hf O Hf Hf Hf O O O Hf O O O O Hf O O Ag O Mg O Mg O Ag O O Ag O Mg Mg Ag", "tags": "11101010011010101100010010001110100001111110111101101010100001010011101011112111111121212122222122121222122212212221111121112221112222112212212111111111111111", "positions_angstrom": [[9.916, 6.017, 14.379], [6.0, 9.32, 10.131], [10.308, 10.029, 14.736], [6.634, 8.382, 7.265], [6.5, 1.897, 12.806], [3.826, 2.789, 8.58], [0.369, 8.49, 14.499], [9.465, 2.589, 8.032], [0.504, 2.255, 7.568], [7.901, 6.679, 12.909], [1.828, 8.576, 8.921], [0.215, 10.23, 7.526], [4.376, 9.364, 9.785], [9.564, 5.928, 5.845], [6.336, 0.296, 10.692], [0.152, 10.073, 5.89], [0.157, 1.866, 11.919], [5.221, 6.483, 12.963], [8.408, 1.641, 5.596], [4.251, 2.934, 7.04], [5.741, 6.997, 7.266], [4.232, 1.923, 11.111], [5.97, 5.375, 7.187], [7.142, 5.053, 6.124], [6.734, 5.572, 10.996], [5.689, 0.572, 5.858], [8.088, 7.968, 6.721], [10.138, 7.206, 8.155], [0.624, 2.298, 10.466], [2.201, 6.182, 12.733], [6.026, 4.438, 10.144], [8.391, 1.663, 7.23], [3.566, 3.085, 10.148], [6.766, 9.087, 8.707], [2.854, 0.858, 5.903], [1.548, 0.157, 5.231], [4.211, 0.313, 5.188], [1.208, 0.91, 9.762], [0.32, 7.992, 9.402], [7.825, 1.726, 14.833], [4.414, 4.432, 10.442], [6.361, 8.175, 11.212], [1.948, 3.275, 10.419], [4.683, 4.481, 6.74], [6.514, 6.778, 12.063], [3.033, 8.551, 10.013], [7.497, 5.116, 15.007], [9.714, 2.624, 9.658], [3.076, 2.492, 5.978], [6.191, 1.405, 14.566], [0.702, 6.714, 10.491], [6.43, 4.784, 8.623], [9.987, 9.05, 10.211], [9.149, 4.119, 7.636], [8.503, 5.406, 13.817], [2.651, 0.53, 7.514], [2.136, 8.715, 11.468], [9.586, 7.378, 6.622], [9.504, 0.503, 5.197], [8.792, 3.213, 5.197], [6.974, 1.133, 5.007], [6.55, 2.926, 10.436], [6.045, 9.573, 6.352], [5.878, 1.72, 11.329], [5.433, 1.809, 6.894], [8.686, 4.574, 6.142], [9.273, 10.124, 15.956], [0.282, 7.061, 15.254], [2.054, 6.984, 11.401], [1.196, 0.878, 8.147], [5.283, 0.097, 14.088], [10.424, 8.464, 5.725], [8.494, 2.601, 19.371], [5.265, 2.595, 15.224], [1.813, 0.09, 18.265], [10.254, 3.478, 18.816], [10.244, 1.307, 21.186], [5.026, 1.701, 17.435], [7.784, 0.094, 18.363], [3.576, 0.573, 16.301], [4.786, 9.53, 15.902], [1.727, 1.473, 16.83], [10.143, 6.803, 18.651], [6.748, 9.075, 18.841], [6.744, 5.086, 22.575], [3.368, 5.389, 18.276], [4.995, 9.038, 22.94], [4.885, 10.335, 18.465], [4.995, 7.67, 21.469], [3.275, 2.87, 17.331], [3.24, 3.836, 20.989], [6.744, 6.554, 21.18], [10.247, 3.835, 20.992], [10.243, 5.084, 22.578], [3.242, 1.306, 21.184], [8.349, 1.17, 16.827], [4.991, 3.789, 22.94], [1.496, 9.035, 22.941], [4.988, 7.76, 19.359], [10.243, 6.554, 21.185], [6.285, 0.496, 16.215], [1.496, 3.788, 22.952], [1.493, 0.977, 23.002], [8.494, 0.981, 23.0], [3.492, 8.26, 17.139], [8.49, 6.233, 22.999], [6.751, 3.833, 20.992], [4.995, 0.979, 22.994], [5.154, 2.79, 19.255], [4.994, 2.42, 21.468], [6.751, 9.083, 20.986], [3.63, 6.626, 14.138], [1.493, 7.669, 21.466], [1.493, 6.231, 22.999], [8.494, 7.672, 21.467], [2.324, 4.776, 16.603], [6.128, 8.261, 16.977], [0.732, 5.054, 17.862], [10.17, 2.113, 17.249], [1.418, 7.742, 19.274], [10.244, 10.332, 22.572], [2.976, 9.19, 18.841], [1.503, 2.718, 19.332], [8.864, 5.114, 18.837], [3.246, 6.555, 21.184], [6.746, 10.335, 22.571], [10.246, 9.084, 20.985], [6.224, 5.343, 17.694], [7.049, 3.977, 18.929], [8.433, 7.82, 19.229], [1.493, 2.422, 21.476], [8.496, 2.424, 21.473], [3.243, 10.331, 22.571], [8.499, 3.789, 22.95], [10.111, 7.286, 16.724], [1.596, 3.28, 15.555], [3.243, 5.084, 22.576], [6.748, 1.306, 21.181], [6.891, 2.794, 17.28], [4.996, 6.231, 23.002], [8.497, 9.038, 22.942], [4.728, 6.667, 17.686], [3.243, 9.083, 20.984], [3.848, 8.45, 14.486], [7.826, 7.01, 16.292], [3.325, 6.973, 10.352], [0.135, 10.082, 11.678], [1.772, 6.39, 15.41], [6.058, 4.263, 15.885], [4.235, 5.546, 15.744], [1.056, 2.78, 13.644], [8.866, 4.084, 12.919], [1.116, 0.456, 15.125], [9.865, 5.142, 11.312], [9.691, 10.514, 13.318], [8.707, 2.034, 13.122], [3.291, 3.637, 19.133], [3.053, 0.581, 13.796]]}, "run_times": ["melt and quench of 2 cells with the learned potential PET-MAD, 64 runs (158 atoms): 2,712 to 5,168 s each on 4 vCPUs (AMD EPYC, Intel Xeon).", "r²SCAN relaxation, 124 runs (158 atoms): 103 to 993 s each on 16 vCPUs (AMD EPYC, Intel Xeon).", "HSE06 single point, 3 runs (158 atoms): 887 to 1,082 s each on 16 vCPUs (Intel Xeon)."]}